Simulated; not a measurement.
{"material": "amorphous SiO₂/largely crystalline HfO₂ with an oxide layer of 75% Na and 25% Tb", "family": "dipole layers between amorphous silica and largely crystalline hafnia", "design": {"dopant": "Na", "codopant": "Tb", "share": 25}, "added_cations_1e14_per_cm2": {"Na": 5.44, "Tb": 1.81}, "method": "Learned potentials made this structure. NEP89 quenched the two films, and PET-MAD relaxed them, and then, with every mass set to 25 u, melted the middle of the stack at 5000 K, held it at 3200 K for 4.5 ps, cooled it to 1400 K in 9 ps and then to 100 K, and relaxed it. r²SCAN in our DFT code at 500 eV (PAW, Γ point, dipole correction) then relaxed it for up to 12 steps, towards 0.12 eV/Å. Atoms tagged 0 stayed where the potentials put them, and those tagged 2 moved as one body. The undoped stacks' and crystalline oxides' values were calculated beforehand in our DFT code, with the same PAW files. A threshold shift is the vacuum step of a blank, which is the same stack with a layer of HfO₂, less this stack's. The learned potential is poor for open 4f shells, so it melted Y in place of Tb, and only the DFT relaxation tells the two apart. There Tb is trivalent, with its 4f electrons held in the core, so their levels are left out of the gap.", "check_against_measurements": "This method missed its check: for six elements, differences between mean shifts were 0.32 V off, where 0.25 was allowed and predicting no change gives 0.44. That supports a large change's direction, and not its size. The other quantities are unchecked. No measured shift was compared for Na. No measured shift was compared for Tb.", "limits": "There is no silicon channel, gate metal or fixed charge, and the layer was put at the interface by hand. The potentials have no explicit long-range electrostatics. PET-MAD's energies favour large dipoles more than r²SCAN's do, so it probably exaggerates differences between layers. The slab's free faces can set its gap. The melt's height is fixed by an assumed volume for each oxide, which the added thickness mostly repeats.", "note": "This is one small glass. Its step scatters from glass to glass by 0.6 to 1.2 V, depending on the layer, so only the mean of many is a prediction. A state's shares are as our DFT code divides it among the atoms, and another division would give other shares.", "caution": "Some of these results are doubtful; see the notes after them.", "zero_of_the_shifts": "The blank only adds HfO₂ to HfO₂, which should shift nothing, yet its vacuum step lies 0.26 ± 0.05 V from that of the stack with no layer, for an unknown cause. So the zero of these shifts is unsure by about that much, and those from the blank were mostly more negative than the measured ones.", "threshold_shift_of_all_cells_V": {"mean": -1.317, "standard_error": 0.083, "cells": 126, "mean_from_the_stack_with_no_layer": -1.059}, "r2SCAN": {"vacuum_step_hafnia_less_silica_eV": 0.305, "slab_gap_eV": 3.816, "highest_filled_state_shares": {"O": 0.95, "Si": 0.0, "Hf": 0.05, "Tb": 0.0, "Na": 0.0}, "lowest_empty_state_shares": {"O": 0.66, "Si": 0.27, "Hf": 0.01, "Tb": 0.0, "Na": 0.05}, "threshold_shift_V": -1.332, "largest_force_left_eV_per_angstrom": 0.112, "dopants": {"Na": {"effective_coordination_number": 4.07, "oxygen_bond_angstrom": 2.374, "share_of_its_oxygens_on_Si": 0.57, "share_of_its_oxygens_on_Hf": 0.57}, "Tb": {"effective_coordination_number": 4.35, "oxygen_bond_angstrom": 2.183, "share_of_its_oxygens_on_Si": 0.56, "share_of_its_oxygens_on_Hf": 0.56}}, "Si_O_Si_bridges": 43, "oxygens_on_one_Si": 10, "O_O_bonds": 0}, "structure_from_the_learned_potentials": {"cell_angstrom": [10.5, 10.5, 28.0], "elements": "O Si O Si O O O O O O Si O Si O O O O Si O Si O O O Si O O Si O O O O Si Si Si O O Si O Si O O O O O O O Si Si Si O Si O Si Si O Si O O O O Si O Si Si O O O O O O Si O O Hf O O O O O O O Hf O O Hf O O Hf Hf Hf Hf O O O O O Hf O O O O O Hf O Hf Hf Hf O Hf O Hf Hf O O O Hf O Hf Hf O O O O Hf O O O O O O Hf O O Hf O O Hf O O Hf Hf O O O Tb O Na Na O Na O Tb Na O O O Na Na", "tags": "10001100010110110101101110011001111100011100111000100111100001000000010011211212221112221112221121211221212112211211211221221222211222112112221111111111111111", "positions_angstrom": [[0.875, 3.448, 9.807], [8.499, 0.38, 6.267], [6.005, 5.307, 7.859], [9.253, 5.872, 6.802], [6.024, 1.745, 11.832], [6.7, 3.584, 9.981], [2.183, 1.842, 8.048], [8.112, 10.235, 7.71], [0.698, 2.908, 6.127], [6.74, 9.029, 9.404], [9.8, 2.844, 6.974], [9.059, 4.908, 9.948], [0.988, 1.968, 9.138], [5.594, 0.103, 7.241], [2.984, 2.484, 16.923], [8.923, 10.203, 10.473], [1.512, 9.627, 7.716], [7.84, 8.994, 10.656], [10.091, 1.973, 8.311], [9.494, 6.472, 9.677], [4.36, 4.554, 9.421], [7.318, 10.379, 5.255], [6.108, 0.999, 9.459], [3.815, 3.982, 10.849], [4.231, 10.341, 10.863], [7.854, 5.862, 5.97], [1.434, 7.113, 5.953], [1.263, 6.603, 12.947], [2.588, 4.868, 11.339], [1.994, 0.681, 5.687], [9.397, 4.352, 7.341], [1.176, 5.663, 11.716], [9.915, 0.804, 11.183], [2.714, 2.806, 15.316], [0.108, 4.412, 12.019], [7.181, 9.118, 12.099], [5.011, 2.874, 6.052], [5.503, 6.865, 5.752], [4.252, 7.87, 5.76], [8.644, 7.56, 10.539], [2.219, 9.272, 12.142], [0.817, 0.848, 10.288], [9.069, 6.907, 8.065], [4.816, 9.271, 5.044], [0.512, 6.464, 10.346], [4.574, 7.953, 11.738], [6.483, 3.31, 11.602], [2.5, 8.381, 8.108], [2.096, 2.129, 6.443], [8.59, 2.023, 6.245], [3.43, 8.944, 11.175], [5.71, 4.23, 5.471], [5.738, 3.947, 8.735], [9.992, 3.764, 10.663], [7.431, 3.807, 12.75], [5.014, 1.187, 10.659], [9.273, 2.344, 10.991], [1.685, 7.072, 7.572], [0.053, 6.23, 5.834], [9.991, 10.393, 5.961], [1.025, 9.971, 6.186], [2.958, 8.36, 9.656], [6.66, 10.376, 8.422], [6.28, 5.552, 6.258], [3.852, 8.416, 7.226], [5.303, 1.534, 5.17], [3.381, 3.003, 6.018], [5.571, 2.79, 7.597], [1.128, 8.597, 5.358], [10.115, 0.483, 12.722], [5.718, 0.02, 5.617], [2.946, 6.941, 5.267], [1.347, 3.711, 15.416], [7.779, 8.437, 16.736], [6.384, 9.215, 21.136], [6.934, 2.882, 18.4], [9.565, 2.929, 17.605], [6.382, 3.968, 21.138], [1.243, 2.446, 18.809], [8.134, 3.642, 22.949], [8.134, 8.894, 22.949], [4.632, 5.083, 21.431], [4.19, 3.512, 15.081], [1.334, 7.669, 18.577], [9.96, 1.245, 18.742], [9.883, 9.216, 21.133], [1.14, 1.2, 22.896], [8.132, 10.331, 21.423], [1.046, 3.958, 17.482], [2.884, 1.158, 18.703], [8.078, 4.281, 17.611], [9.886, 1.242, 20.942], [4.634, 1.2, 22.896], [2.88, 3.969, 21.138], [4.534, 2.385, 18.884], [5.804, 6.614, 14.109], [4.634, 10.33, 21.424], [4.267, 7.73, 18.189], [1.131, 3.64, 22.956], [1.064, 10.459, 19.29], [7.244, 8.994, 14.933], [6.383, 6.492, 20.946], [2.882, 7.746, 22.528], [9.983, 5.364, 17.195], [2.882, 2.493, 22.523], [6.263, 0.883, 18.807], [9.883, 2.496, 22.524], [2.568, 5.29, 17.183], [0.918, 9.279, 17.322], [1.128, 8.893, 22.95], [1.133, 5.081, 21.431], [10.072, 6.559, 18.817], [2.597, 10.368, 17.154], [2.885, 1.246, 20.936], [8.178, 0.364, 19.313], [2.926, 6.372, 18.754], [4.629, 3.64, 22.952], [5.968, 7.103, 18.879], [5.132, 2.963, 17.064], [9.886, 3.965, 21.137], [8.126, 1.203, 22.893], [1.151, 8.654, 15.472], [1.139, 6.453, 22.9], [1.132, 10.332, 21.423], [8.244, 5.458, 19.28], [2.888, 6.496, 20.944], [2.881, 9.221, 21.141], [9.882, 6.492, 20.946], [8.135, 6.452, 22.902], [1.086, 5.189, 19.305], [5.771, 8.398, 13.478], [6.381, 1.243, 20.937], [4.634, 8.89, 22.949], [6.384, 7.744, 22.528], [6.599, 9.101, 18.121], [9.984, 0.162, 17.098], [9.883, 7.748, 22.525], [4.759, 5.467, 19.273], [7.045, 6.648, 17.252], [6.381, 2.495, 22.521], [8.135, 5.082, 21.429], [4.633, 6.45, 22.906], [9.5, 8.112, 17.675], [4.553, 10.418, 19.347], [5.897, 4.599, 14.171], [5.052, 4.17, 11.93], [0.299, 2.605, 13.653], [8.03, 0.248, 13.695], [2.396, 1.613, 14.309], [0.139, 8.444, 12.349], [3.841, 2.361, 10.547], [2.364, 9.946, 14.228], [5.147, 7.071, 9.598], [5.716, 1.144, 16.827], [6.683, 4.099, 16.142], [4.383, 9.37, 14.412], [4.623, 9.506, 16.738], [1.48, 6.297, 15.151]]}, "structure_after_r2SCAN": {"cell_angstrom": [10.5, 10.5, 28.0], "elements": "O Si O Si O O O O O O Si O Si O O O O Si O Si O O O Si O O Si O O O O Si Si Si O O Si O Si O O O O O O O Si Si Si O Si O Si Si O Si O O O O Si O Si Si O O O O O O Si O O Hf O O O O O O O Hf O O Hf O O Hf Hf Hf Hf O O O O O Hf O O O O O Hf O Hf Hf Hf O Hf O Hf Hf O O O Hf O Hf Hf O O O O Hf O O O O O O Hf O O Hf O O Hf O O Hf Hf O O O Tb O Na Na O Na O Tb Na O O O Na Na", "tags": "10001100010110110101101110011001111100011100111000100111100001000000010011211212221112221112221121211221212112211211211221221222211222112112221111111111111111", "positions_angstrom": [[0.854, 3.478, 9.762], [8.499, 0.38, 6.267], [6.005, 5.307, 7.859], [9.253, 5.872, 6.802], [5.994, 1.775, 11.827], [6.699, 3.581, 9.966], [2.183, 1.842, 8.048], [8.112, 10.235, 7.71], [0.698, 2.908, 6.127], [6.744, 9.017, 9.364], [9.8, 2.844, 6.974], [9.02, 4.922, 9.93], [0.988, 1.983, 9.138], [5.594, 0.103, 7.241], [2.804, 2.702, 16.652], [8.939, 10.223, 10.418], [1.512, 9.627, 7.716], [7.854, 9.018, 10.616], [10.091, 1.973, 8.311], [9.471, 6.485, 9.671], [4.33, 4.53, 9.362], [7.318, 10.379, 5.255], [6.106, 0.988, 9.469], [3.768, 3.978, 10.788], [4.217, 10.343, 10.863], [7.854, 5.862, 5.97], [1.434, 7.113, 5.953], [1.294, 6.671, 12.845], [2.556, 4.885, 11.258], [1.994, 0.681, 5.687], [9.397, 4.352, 7.341], [1.164, 5.712, 11.642], [9.925, 0.808, 11.167], [2.53, 3.12, 15.077], [0.086, 4.478, 11.968], [7.132, 9.208, 12.011], [5.011, 2.874, 6.052], [5.503, 6.865, 5.752], [4.252, 7.87, 5.76], [8.61, 7.561, 10.53], [2.126, 9.364, 12.108], [0.83, 0.871, 10.288], [9.069, 6.907, 8.065], [4.816, 9.271, 5.044], [0.505, 6.459, 10.257], [4.481, 7.97, 11.728], [6.45, 3.336, 11.587], [2.5, 8.381, 8.108], [2.096, 2.129, 6.443], [8.59, 2.023, 6.245], [3.346, 8.978, 11.184], [5.71, 4.23, 5.471], [5.738, 3.947, 8.735], [9.978, 3.792, 10.632], [7.388, 3.893, 12.709], [4.994, 1.187, 10.656], [9.286, 2.363, 10.985], [1.685, 7.072, 7.572], [0.053, 6.23, 5.834], [9.991, 10.393, 5.961], [1.025, 9.971, 6.186], [2.933, 8.375, 9.651], [6.66, 10.376, 8.422], [6.28, 5.552, 6.258], [3.852, 8.416, 7.226], [5.303, 1.534, 5.17], [3.381, 3.003, 6.018], [5.571, 2.79, 7.597], [1.128, 8.597, 5.358], [10.083, 0.517, 12.714], [5.718, 0.02, 5.617], [2.946, 6.941, 5.267], [1.128, 3.962, 15.202], [7.58, 8.604, 16.512], [6.163, 9.469, 20.869], [6.703, 3.163, 18.188], [9.346, 3.182, 17.386], [6.161, 4.222, 20.87], [1.044, 2.678, 18.538], [7.914, 3.896, 22.681], [7.913, 9.148, 22.682], [4.411, 5.337, 21.164], [3.976, 3.887, 14.876], [1.134, 7.898, 18.258], [9.749, 1.482, 18.47], [9.662, 9.471, 20.865], [0.92, 1.454, 22.629], [7.912, 10.585, 21.156], [0.808, 4.209, 17.256], [2.677, 1.38, 18.412], [7.865, 4.547, 17.383], [9.665, 1.496, 20.674], [4.414, 1.454, 22.628], [2.66, 4.224, 20.871], [4.309, 2.631, 18.649], [5.828, 6.893, 14.119], [4.414, 10.584, 21.156], [4.074, 7.935, 17.905], [0.91, 3.894, 22.689], [0.861, 10.689, 18.994], [7.12, 9.323, 14.762], [6.162, 6.747, 20.679], [2.662, 8.0, 22.26], [9.757, 5.625, 16.956], [2.662, 2.747, 22.256], [6.054, 1.167, 18.562], [9.663, 2.75, 22.257], [2.383, 5.5, 16.951], [0.691, 9.518, 17.037], [0.908, 9.147, 22.683], [0.912, 5.335, 21.163], [9.867, 6.819, 18.57], [2.376, 10.603, 16.789], [2.665, 1.5, 20.668], [7.964, 0.61, 19.03], [2.726, 6.614, 18.503], [4.408, 3.894, 22.684], [5.774, 7.299, 18.624], [4.916, 3.24, 16.85], [9.666, 4.219, 20.87], [7.905, 1.457, 22.626], [0.902, 8.866, 15.179], [0.918, 6.707, 22.632], [0.911, 10.587, 21.155], [8.018, 5.729, 19.039], [2.667, 6.75, 20.676], [2.661, 9.475, 20.874], [9.662, 6.746, 20.679], [7.914, 6.706, 22.634], [0.867, 5.441, 19.044], [5.68, 8.628, 13.396], [6.161, 1.497, 20.67], [4.414, 9.144, 22.682], [6.163, 7.998, 22.261], [6.409, 9.263, 17.886], [9.805, 0.442, 16.801], [9.663, 8.002, 22.258], [4.542, 5.684, 19.012], [6.86, 6.807, 17.006], [6.16, 2.749, 22.254], [7.914, 5.336, 21.161], [4.413, 6.704, 22.638], [9.295, 8.394, 17.462], [4.336, 10.659, 19.05], [5.758, 4.863, 14.004], [5.016, 4.203, 11.84], [0.059, 2.748, 13.584], [7.94, 0.511, 13.594], [2.273, 1.966, 14.008], [0.085, 8.539, 12.867], [3.814, 2.353, 10.52], [2.259, 10.28, 14.152], [5.139, 7.122, 9.666], [5.502, 1.42, 16.584], [6.515, 4.293, 15.91], [4.264, 9.602, 14.275], [4.458, 9.752, 16.585], [1.519, 6.514, 15.013]]}, "notes_on_the_results": {"known_limit": "Where our DFT code holds a lanthanide's 4f shell in the core, it uses pslibrary's PAW files with an added f projector. That projector was set by agreement with VASP, so a repeat in VASP isn't wholly independent. "}, "run_times": ["melt and quench of 2 cells with the learned potential PET-MAD, 64 runs (158 atoms): 2,491 to 6,196 s each on 4 vCPUs (AMD EPYC, Intel Xeon).", "r²SCAN relaxation in our DFT code, 127 runs (158 atoms): 100 to 1,220 s each on 16 vCPUs (AMD EPYC, Intel Xeon).", "HSE06 single point in our DFT code, 4 runs (158 atoms): 748 to 918 s each on 16 vCPUs (Intel Xeon)."]}